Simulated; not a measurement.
{"formula": "Cu4CdZnSn2S8", "space_group": "P-42m", "property": "phonon spectrum", "method": {"name": "harmonic phonons by finite displacements in r²SCAN", "program": "The DFT code for the forces and phonopy 4.13 for the interpolation, with our own scripts for the force constants and sums", "known_error": "In our tests of r²SCAN on insulators without moments, the highest optical frequency at Γ, without any longitudinal shift, was typically 1.3% from the measured one (91 crystals) and the entropy at 298 K 1.2% (62), with nine in ten within about 6 and 4%, but one soft polar mode was 30% too low."}, "notes": ["The force constants are from frozen waves at 6 distinct wavevectors, on a superlattice that is at least 10 Å across.", "The LO–TO splitting is from Born charges and ε∞ found by perturbation theory with r²SCAN.", "The sums over the modes are given whether or not the crystal survives to each temperature, and leave out anharmonicity and thermal expansion.", "An instability between the calculated wavevectors could be missed, as could a weak one to a uniform strain.", "The Debye temperature is that of a Debye spectrum with the same mean frequency, and can lie far from the usual one, which rests on the sound waves.", "The dispersion's lines are in the reciprocal axes of the conventional cell, and run from Γ up to the wave that doubles the primitive cell. A point with * is interpolated, which is least sure for the lowest branches, and can make a real mode imaginary. At ζ = 0 the longitudinal modes have their shift for that direction.", "The values leave out spin–orbit coupling.", "The remaining notes are on the crystal's structure and ground state.", "r²SCAN puts Cu's and Ag's filled d levels too high, so such a compound's gap is typically 0.6 to 1.1 eV too narrow, and can close."], "values": {"has_imaginary_modes": false, "highest_frequency_cm-1": 356, "optical_frequencies_at_gamma_cm-1": [53, 53, 64, 64, 68, 68, 72, 72, 78, 84, 84, 90, 99, 99, 115, 120, 144, 144, 144, 159, 159, 228, 228, 242, 242, 265, 266, 267, 267, 275, 276, 276, 276, 286, 292, 292, 298, 313, 323, 323, 326, 331, 331, 346, 356], "frequencies_at_zone_boundary_cm-1": {"Z": [36, 36, 41, 41, 63, 63, 63, 69, 72, 73, 73, 73, 74, 88, 88, 90, 96, 96, 138, 142, 145, 145, 159, 159, 234, 234, 236, 236, 268, 269, 269, 272, 275, 275, 276, 278, 289, 291, 293, 296, 318, 323, 323, 325, 331, 331, 354, 355], "M": [47, 47, 53, 54, 55, 61, 62, 63, 64, 64, 67, 67, 86, 86, 87, 94, 134, 134, 135, 138, 138, 145, 151, 151, 234, 235, 243, 247, 253, 253, 265, 265, 274, 278, 282, 282, 285, 287, 295, 295, 321, 321, 323, 328, 328, 328, 354, 356], "A": [48, 48, 53, 57, 60, 63, 63, 65, 65, 76, 76, 78, 78, 79, 80, 81, 134, 135, 135, 138, 142, 145, 150, 150, 232, 238, 244, 246, 257, 257, 260, 260, 276, 280, 281, 285, 286, 286, 292, 292, 321, 321, 325, 328, 328, 330, 352, 356], "X": [53, 60, 62, 64, 65, 67, 67, 70, 79, 86, 86, 89, 91, 92, 98, 98, 115, 121, 130, 134, 134, 138, 145, 147, 249, 252, 257, 257, 258, 259, 267, 267, 271, 272, 277, 279, 283, 285, 286, 287, 306, 307, 330, 333, 339, 344, 350, 354], "R": [55, 58, 61, 65, 72, 72, 73, 74, 76, 80, 82, 84, 92, 94, 97, 98, 121, 122, 123, 131, 137, 141, 145, 146, 251, 254, 255, 257, 260, 260, 262, 267, 271, 275, 276, 276, 280, 284, 287, 289, 307, 308, 330, 333, 340, 343, 350, 354]}, "dispersion_cm-1": {"(ζ, 0, 0)": {"ζ = 0": [0, 0, 0, 53, 53, 63, 63, 68, 68, 72, 73, 78, 84, 84, 91, 99, 99, 115, 120, 144, 144, 144, 159, 159, 228, 240, 242, 245, 265, 266, 267, 268, 275, 276, 277, 284, 286, 291, 292, 298, 313, 323, 325, 326, 331, 342, 346, 356], "ζ = 1/4*": [38, 41, 57, 61, 66, 66, 69, 70, 75, 76, 80, 82, 84, 87, 88, 96, 99, 120, 123, 140, 141, 144, 152, 155, 237, 245, 246, 252, 263, 266, 269, 270, 272, 274, 274, 282, 286, 289, 290, 293, 308, 312, 326, 331, 339, 345, 349, 352], "ζ = 1/2": [53, 60, 62, 64, 65, 67, 67, 70, 79, 86, 86, 89, 91, 92, 98, 98, 115, 121, 130, 134, 134, 138, 145, 147, 249, 252, 257, 257, 258, 259, 267, 267, 271, 272, 277, 279, 283, 285, 286, 287, 306, 307, 330, 333, 339, 344, 350, 354]}, "(ζ, ζ, 0)": {"ζ = 0": [0, 0, 0, 53, 53, 63, 63, 68, 68, 72, 73, 78, 84, 84, 91, 99, 99, 115, 120, 144, 144, 144, 159, 159, 228, 240, 242, 245, 265, 266, 267, 268, 275, 276, 277, 284, 286, 291, 292, 298, 313, 323, 325, 326, 331, 342, 346, 356], "ζ = 1/4*": [38, 50, 57, 61, 64, 67, 72, 73, 73, 75, 78, 84, 84, 88, 90, 93, 98, 129, 130, 139, 140, 145, 147, 154, 235, 241, 250, 257, 261, 262, 264, 268, 269, 272, 279, 284, 286, 288, 289, 294, 309, 311, 323, 330, 340, 344, 349, 354], "ζ = 1/2": [47, 47, 53, 54, 55, 61, 62, 63, 64, 64, 67, 67, 86, 86, 87, 94, 134, 134, 135, 138, 138, 145, 151, 151, 234, 235, 243, 247, 253, 253, 265, 265, 274, 278, 282, 282, 285, 287, 295, 295, 321, 321, 323, 328, 328, 328, 354, 356]}, "(0, 0, ζ)": {"ζ = 0": [0, 0, 0, 53, 53, 63, 63, 68, 68, 72, 72, 78, 84, 84, 91, 99, 99, 115, 120, 144, 144, 145, 159, 159, 228, 228, 242, 242, 265, 266, 267, 267, 276, 277, 277, 286, 289, 292, 294, 298, 313, 323, 323, 326, 331, 331, 353, 356], "ζ = 1/4*": [21, 21, 35, 50, 50, 63, 63, 69, 69, 73, 73, 77, 86, 86, 90, 96, 97, 97, 132, 144, 145, 145, 159, 159, 230, 230, 240, 240, 267, 268, 268, 269, 274, 276, 276, 286, 287, 291, 293, 297, 316, 323, 323, 325, 331, 331, 353, 355], "ζ = 1/2": [36, 36, 41, 41, 63, 63, 63, 69, 72, 73, 73, 73, 74, 88, 88, 90, 96, 96, 138, 142, 145, 145, 159, 159, 234, 234, 236, 236, 268, 269, 269, 272, 275, 275, 276, 278, 289, 291, 293, 296, 318, 323, 323, 325, 331, 331, 354, 355]}}, "density_of_states": {"bin_width_cm-1": 20, "percent_of_modes": [0, 1, 6, 15, 12, 2, 7, 7, 0, 0, 0, 2, 8, 13, 10, 4, 6, 6]}, "mean_frequency_cm-1": 191, "mean_frequency_by_element_cm-1": {"Cu": 111, "Cd": 101, "Zn": 137, "Sn": 140, "S": 262}, "debye_temperature_of_the_mean_frequency_K": 367, "widest_gap_cm-1": 69, "branch_groups": [{"branches": 24, "range_cm-1": [0, 159], "kinetic_energy_percent": {"Cu": 45, "Sn": 20, "S": 13, "Cd": 11, "Zn": 10}}, {"branches": 16, "range_cm-1": [228, 298], "kinetic_energy_percent": {"S": 87}}, {"branches": 8, "range_cm-1": [306, 356], "kinetic_energy_percent": {"S": 87, "Sn": 13}}], "zero_point_energy_meV_per_atom": 35.6, "vibrational_free_energy_meV_per_atom": {"50 K": 35, "100 K": 31, "200 K": 12, "298 K": -17, "600 K": -149, "1000 K": -382}, "vibrational_entropy_J_per_K_mol_atoms": {"50 K": 4.4, "100 K": 11.8, "200 K": 24.1, "298 K": 32.8, "600 K": 49.4, "1000 K": 62.0}, "isochoric_heat_capacity_J_per_K_mol_atoms": {"50 K": 7.5, "100 K": 14.2, "200 K": 20.7, "298 K": 22.8, "600 K": 24.4, "1000 K": 24.7}, "isochoric_specific_heat_at_298_K_J_per_g_K": 0.395, "mean_on_site_force_constant_N_per_m": {"Cu": 58, "Cd": 102, "Zn": 92, "Sn": 205, "S": 142}, "rms_displacement_along_one_axis_at_298_K_Å": {"Cu": 0.13, "Cd": 0.12, "Zn": 0.11, "Sn": 0.094, "S": 0.099}, "rms_displacement_along_one_axis_at_0_K_Å": {"Cu": 0.054, "Cd": 0.045, "Zn": 0.049, "Sn": 0.038, "S": 0.051}, "rms_displacement_by_axis_at_298_K_Å": {"Cu": {"c": 0.133, "perpendicular to c": 0.129}, "Cd": {"c": 0.123, "perpendicular to c": 0.119}, "Zn": {"c": 0.113, "perpendicular to c": 0.108}, "Sn": {"c": 0.093, "perpendicular to c": 0.094}, "S": {"c": 0.098, "perpendicular to c": 0.1}}}, "structure": {"cell": {"a": 5.488, "c": 10.894}, "sites": [["Cu", "4m", 0, 0.5, 0.256], ["Cd", "1a", 0, 0, 0], ["Zn", "1b", 0.5, 0.5, 0.5], ["Sn", "1c", 0, 0, 0.5], ["Sn", "1d", 0.5, 0.5, 0], ["S", "4n", 0.2569, 0.2569, 0.142], ["S", "4n", 0.2558, 0.2558, 0.6303]], "relaxed_in": "r²SCAN", "starting_structure": "a calculated one from the Materials Project"}, "ground_state": {"method": "r²SCAN", "program": "dft", "energy_above_hull_meV_per_atom": 10, "magnetic_order": "none"}, "notes_on_the_results": {"notes": ["The optical frequencies at Γ are without the shift of the longitudinal modes, which takes none above the highest.", "The zone's boundary is listed only where a wave doubles the cell. The softest mode there has 31% of its kinetic energy on Cu, 24% on S, 22% on Sn and 16% on Cd, and moves the atoms mostly perpendicular to c."]}, "run_times": {"this_property": ["r²SCAN single point (16 atoms, 256 k-points): 72 s on 4 vCPUs (AMD EPYC).", "r²SCAN single point, 67 runs: from 32 s (16 atoms, 256 k-points) to 2.8 min (32 atoms, 128 k-points) on 16 vCPUs (AMD EPYC), summing to 95 min.", "r²SCAN DFPT permittivity and Born charges with their ground state (16 atoms, 128 k-points, further k-points of its own for the field's response): 90 s on 16 vCPUs (AMD EPYC).", "phonopy, phonon spectrum and thermal properties from given force constants (16 atoms): 4 s on 4 vCPUs (AMD EPYC).", "phonopy, phonon density of states from given force constants (16 atoms): 3 s on 4 vCPUs (AMD EPYC).", "phonopy, phonon dispersion from given force constants (16 atoms): 3 s on 4 vCPUs (AMD EPYC).", "Together these used 26 vCPU-hours."]}}